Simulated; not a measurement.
{"formula": "Ba3Al2SnGe", "space_group": "Imm2", "property": "electric field gradients and quadrupole couplings", "method": {"name": "r²SCAN", "program": "dft", "known_error": "In our tests on 74 crystals, 83 quadrupole couplings of various elements lay typically 10% from the measured ones, and within 25% four times in five, though small ones can be far off."}, "notes": ["The gradients are for atoms at rest. Vzz is the tensor's principal value of largest size. A coupling is the size of eQVzz/h, for the isotope's tabulated quadrupole moment Q (Stone, IAEA, INDC(NDS)-0833, 2021). A site's number counts its element's sites in the structure's order.", "Spin–orbit coupling is left out, which can move the gradients at and beside Sn. In our tests it moved some heavy elements' by next to nothing, and Bi's in Bi₂Se₃ by over half.", "At Ba1, Ba2, Ba3, Sn and Ge, a coarser mesh of k-points may change the gradient by up to a quarter, or by 0.04 × 10²¹ V/m² where it is small."], "caution": "Some of these results are doubtful; see the notes after them.", "structure": {"cell": {"a": 4.483, "b": 5.226, "c": 20.392}, "sites": [["Ba", "2a", 0, 0, 0], ["Ba", "2a", 0, 0, 0.3664], ["Ba", "2b", 0, 0.5, 0.6778], ["Al", "2b", 0, 0.5, 0.1142], ["Al", "2b", 0, 0.5, 0.24], ["Sn", "2a", 0, 0, 0.8161], ["Ge", "2a", 0, 0, 0.5459]], "relaxed_in": "r²SCAN", "starting_structure": "a calculated one from the Open Quantum Materials Database"}, "values": {"sites": {"Ba1": {"Vzz_1e21_V_per_m2": -1.64, "asymmetry": 0.43, "isotope": "137Ba", "quadrupole_coupling_size_MHz": 9.38, "highest_NQR_line_MHz": 4.83}, "Ba2": {"Vzz_1e21_V_per_m2": 0.96, "asymmetry": 0.83, "isotope": "137Ba", "quadrupole_coupling_size_MHz": 5.46, "highest_NQR_line_MHz": 3.03}, "Ba3": {"Vzz_1e21_V_per_m2": 4.71, "asymmetry": 0.51, "isotope": "137Ba", "quadrupole_coupling_size_MHz": 26.9, "highest_NQR_line_MHz": 14.0}, "Al1": {"Vzz_1e21_V_per_m2": -1.11, "asymmetry": 0.11, "Vzz_axis": "along c (towards a neighbouring Al)", "isotope": "27Al", "quadrupole_coupling_size_MHz": 3.93, "highest_NQR_line_MHz": 1.18}, "Al2": {"Vzz_1e21_V_per_m2": -1.44, "asymmetry": 0.45, "Vzz_axis": "along c (towards a neighbouring Al)", "isotope": "27Al", "quadrupole_coupling_size_MHz": 5.1, "highest_NQR_line_MHz": 1.48}, "Sn": {"Vzz_1e21_V_per_m2": -4.42, "asymmetry": 0.56}, "Ge": {"Vzz_1e21_V_per_m2": 3.84, "asymmetry": 0.67, "isotope": "73Ge", "quadrupole_coupling_size_MHz": 18.2, "highest_NQR_line_MHz": 2.92}}}, "ground_state": {"method": "r²SCAN", "program": "dft", "energy_above_hull_meV_per_atom": 10, "magnetic_order": "none"}, "notes_on_the_results": {"notes": ["By Löwdin's projections, Al1's p orbital along the axis of Vzz holds 0.74 electrons, and the two across it 0.72 each on average; Al2's p orbital along the axis of Vzz holds 0.77 electrons, and the two across it 0.73 each on average. These counts move charge from anions to cations, so they compare only between sites with like neighbours, and to about 0.03 electron. In our tests an imbalance of under 0.2 electron followed the gradient poorly.", "Where the asymmetry is near 1, Vzz's sign and axis say little."]}, "run_times": {"this_property": ["r²SCAN single point with electric field gradients, 2 runs (7 atoms): 17 s (784 k-points) and 24 s (1,600 k-points) on 16 vCPUs (AMD EPYC).", "r²SCAN single point (7 atoms, 392 k-points): 31 s on 4 vCPUs (AMD EPYC).", "Together these used 13 vCPU-minutes."]}}